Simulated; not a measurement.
{"formula": "Sr2AgAu3Al4", "space_group": "P-4m2", "property": "optical response and colour of a metal", "method": {"name": "r²SCAN", "program": "dft", "known_error": "In our tests on 21 metals, its reflectance near 633 nm missed the measured one by 4 percentage points in the median, but by 19 to 28 in copper, TiN and AuAl₂, and in an earlier test by 38 in VN."}, "notes": ["The spectrum is that of independent particles, without local fields or spin–orbit coupling. The free electrons' damping isn't calculated, but taken as 0.1 eV. The transitions between bands are smeared by 0.1 eV, and their lifetimes, which would smooth peaks and dips, are left out.", "A reflectance is a flat surface's at normal incidence, and the colour is that of its mirror reflection in daylight. They and ε are means over polarisations. The film is free-standing and has that mean ε, and the sunlight is AM1.5G. The sphere is far smaller than the wavelength, and a value for a range is a mean over photon energy.", "r²SCAN puts the filled d bands of Au too high, so any transitions from them begin too low, in a true metal by some tenths of an eV.", "The lowest plasmon is taken as the first energy at which ε₁ rises through zero with an ε₂ under 2, or under 5 if that zero is sharp. The strongest peak of energy loss can lie far higher. Over 8 eV ε₁ often grazes zero, so the plasmon can be many eV wide, and another zero could have counted. Its energy hasn't been tested against measurement."], "structure": {"cell": {"a": 4.479, "c": 10.627}, "sites": [["Sr", "2g", 0, 0.5, 0.2504], ["Ag", "1a", 0, 0, 0], ["Au", "1b", 0.5, 0.5, 0], ["Au", "2g", 0, 0.5, 0.6288], ["Al", "1c", 0.5, 0.5, 0.5], ["Al", "1d", 0, 0, 0.5], ["Al", "2g", 0, 0.5, 0.8726]], "relaxed_in": "r²SCAN", "starting_structure": "a calculated one from the Alexandria database"}, "values": {"unscreened_plasma_energy_of_free_electrons_eV": 4.77, "least_unscreened_plasma_energy_over_polarisations_eV": 3.02, "polarisation_of_plasmon_and_onset": "across c", "lowest_plasmon_eV": 8.58, "interband_onset_eV": null, "reflectance_percent": {"450 nm": 64, "550 nm": 65, "633 nm": 65, "650 nm": 66}, "permittivity_at_633_nm": {"ε1": -10, "ε2": 15}, "interband_ε2": {"0.5 eV": 111, "0.75 eV": 59, "1 eV": 31, "1.25 eV": 24, "1.5 eV": 18, "2 eV": 14, "3 eV": 6.3, "5 eV": 5.7}, "plasmonic_quality_−ε1/ε2_at_633_nm": 0.67, "colour_CIELAB": {"L*": 85, "a*": -1, "b*": 1, "C*": 1}, "sunlight_absorbed_by_an_opaque_piece_percent": 30, "daylight_through_a_10_nm_film_percent": 30, "width_of_hyperbolic_range_eV": 0.0, "absorption_of_a_small_sphere_in_water_um2_per_um3": {"400 to 700 nm": 25, "700 to 1350 nm": 4.9}, "mean_interband_ε2_from_800_to_2500_nm": 42}, "ground_state": {"method": "r²SCAN", "program": "dft", "energy_above_hull_meV_per_atom": 2, "magnetic_order": "none"}, "notes_on_the_results": {"notes": ["The free electrons' plasma energy is 4.77 eV (5.4 across c and 3.0 along c). The plasmon is given for light polarised across c, where the crystal conducts best. That polarisation's ε₁ first rises through zero at 4.64 eV, but with an ε₂ of 4.7 that is too damped to count as a plasmon. With such a loss a zero counts only if its width is under a fifth of its energy, and this one's width is more than that energy. The lowest zero that is sharp, or has little loss, is the plasmon at 8.58 eV.", "Up to 8 eV, the mean ε₂ of the transitions between bands has a local peak of 5.7 at 5.0 eV. For light polarised across c, the ε₂ of the transitions between bands is already over 1 at 0.3 eV, the lowest energy that is looked at, so no onset is given. A clear window, in which it stays under 1 just above the plasmon, is looked for only where the plasmon lies under 5 eV.", "At 633 nm, by axis, ε is −7.2 + 16i across c and −16 + 13i along c. Depending on the polarisation, it reflects 60% across c and 75% along c, a contrast of 14 points by the unrounded values.", "The absorption of a small sphere of it in water has no strong, clear peak between 0.5 and 5 eV, but rises to 73 μm² per μm³ by 5 eV. The sphere's plasmon needs ε₁ near −3.5 and a small ε₂.", "From 3.41 eV to 4.63 eV, ε₁ is negative for one polarisation and positive for another, and that is the widest of several such stretches. But to count as hyperbolic it has to be larger in size than ε₂ in both, and no such range is 0.05 eV wide. Within that stretch it comes nearest at 3.80 eV, where ε is −2.4 + 4.2i across c and 1.0 + 5.4i along c."]}, "run_times": {"this_property": ["r²SCAN single point with independent-particle optics (10 atoms, 294 k-points, 71 empty bands, k·p interpolation between the k-points): 26 min on 4 vCPUs (AMD EPYC)."]}}